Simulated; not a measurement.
{"formula": "ZrTiCoPd", "space_group": "P4mm", "property": "magnetic ground state among collinear orders", "method": {"name": "r²SCAN", "program": "dft", "known_error": "On metals of V to Ni other than oxides and halides in our tests, it told rightly whether a magnet has a net moment or is an antiferromagnet in 82 of 96, made strong magnets' net moments 14% too large on average, and gave moments to 13 of 22 that have no magnetic order. Its competing phases and elements may have used any of our builds. Put on one zero, their energies agreed within 0.13 meV per atom in nine of ten, but about one magnetic run in fifty ended in another state."}, "notes": ["The moments are spins alone, and a site's is that within a sphere whose radius is about 0.4 of its atom's shortest bond.", "The polarisation is averaged over about 0.1 eV.", "Moments that are too large can reverse the polarisation's sign, as they do in iron.", "r²SCAN puts the magnetic metals Cr, Fe and Co too low in energy beside many of their compounds, so one that has been made can seem unstable, most of all where that element is among its competing phases.", "In our tests r²SCAN made most magnetic metals' net moments too large, a few by over half. A weak moment can be several times too large, and even a large one may not be real."], "caution": "Some of these results are doubtful; see the notes after them.", "values": {"magnetic_order": "ferromagnetic", "kind_of_order_is_decided_in_this_method": true, "net_moment_μB_per_formula_unit": 0.79, "magnetisation_T": 0.15, "site_moments_μB": {"Ti": -0.28, "Co": 1.33, "Pd": -0.05}, "spin_polarisation_at_fermi_level_percent": 27, "list_of_orders": [{"order": "parallel spins", "energy_meV_per_magnetic_atom": 0}, {"order": "spins opposed in none of the Co–Co pairs at 3.01 Å, none at 4.26 Å and all at 6.98 Å", "energy_meV_per_magnetic_atom": 5.8}, {"order": "spins opposed in 1/4 of the Co–Co pairs at 3.01 Å, half at 4.26 Å and none at 6.98 Å", "energy_meV_per_magnetic_atom": 56}, {"order": "spins opposed in half of the Co–Co pairs at 3.01 Å, all at 4.26 Å and none at 6.98 Å", "energy_meV_per_magnetic_atom": 58}, {"order": "spins opposed in all of the Co–Co pairs at 3.01 Å, none at 4.26 Å and all at 6.98 Å", "energy_meV_per_magnetic_atom": 98}]}, "structure": {"cell": {"a": 3.007, "c": 6.99}, "sites": [["Zr", "1a", 0, 0, 0], ["Ti", "1a", 0, 0, 0.4611], ["Co", "1b", 0.5, 0.5, 0.2652], ["Pd", "1b", 0.5, 0.5, 0.693]], "relaxed_in": "r²SCAN", "starting_structure": "a calculated one from the Alexandria database"}, "ground_state": {"method": "r²SCAN", "program": "dft", "energy_above_hull_meV_per_atom": 87}, "notes_on_the_results": {"notes": ["By their coarse meshes of k-points, the list's energies can be several meV off.", "The opposed moments on Ti are too small to count in the order's name, and over 0.5 μB they would make it ferrimagnetic.", "This is the lowest state found from nine collinear starts. The list's distances and energies, per Co, are from rougher runs with fewer k-points, on the structure relaxed from parallel spins. With the full k-points, and relaxed only where that promised a gain, the best other state lies 6.2 meV per Co higher. The list leaves out further states, from +62 up."]}}